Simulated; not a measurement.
{"formula": "CaCuSn", "space_group": "Pnma", "property": "Mössbauer parameters", "of": {"nucleus": "119Sn"}, "method": {"name": "r²SCAN", "program": "dft", "known_error": "In our tests its isomer shifts missed 27 measured ones by 0.12 mm/s on average, and its splittings were typically a quarter off, and too large for tin(II)."}, "notes": ["The parameters are for atoms at rest. Velocities are for the γ ray of 23.87 keV. The splitting has the sign of eQVzz, for the excited level's tabulated quadrupole moment Q of −132 mb (Stone, IAEA, INDC(NDS)-0833, 2021).", "The isomer shift is against CaSnO₃ or SnO₂, from the density at the nucleus by a straight line that is fitted to the measured shifts of 27 sites. How well it ranks similar crystals hasn't been tested.", "Spin–orbit coupling is left out, which can move the gradients at and beside Sn. In our tests it moved some heavy elements' by next to nothing, and Bi's in Bi₂Se₃ by over half."], "values": {"sites": {"Sn": {"isomer_shift_mm_per_s": 1.84, "quadrupole_splitting_mm_per_s": -1.04, "Vzz_1e21_V_per_m2": 12.5, "asymmetry": 0.11, "Vzz_axis": "at 79° to its shortest bond (to Cu)"}}}, "structure": {"cell": {"a": 7.376, "b": 4.555, "c": 7.861}, "sites": [["Ca", "4c", 0.0075, 0.25, 0.2028], ["Cu", "4c", 0.3098, 0.25, 0.9155], ["Sn", "4c", 0.1926, 0.25, 0.5878]], "relaxed_in": "r²SCAN", "starting_structure": "a calculated one from the Alexandria database"}, "ground_state": {"method": "r²SCAN", "program": "dft", "energy_above_hull_meV_per_atom": 7, "magnetic_order": "none"}, "notes_on_the_results": {"notes": ["By Löwdin's projections, Sn's valence shell holds 1.47 s and 3.42 p electrons, of which the p orbital along the axis of Vzz holds 1.05 electrons, and the two across it 1.19 each on average. These counts move charge from anions to cations, so they compare only between sites with like neighbours, and to about 0.03 electron. In our tests an imbalance of under 0.2 electron followed the gradient poorly. In a few test crystals an s electron was worth about +3.6 mm/s of shift, and a p electron −0.4."]}, "run_times": {"this_property": ["r²SCAN single point with electric field gradients (12 atoms, 672 k-points): 26 s on 16 vCPUs (Intel Xeon).", "r²SCAN single point with electric field gradients (12 atoms, 320 k-points): 26 s on 4 vCPUs (AMD EPYC).", "r²SCAN single point (12 atoms, 320 k-points): 35 s on 4 vCPUs (AMD EPYC).", "Together these used 11 vCPU-minutes."]}}